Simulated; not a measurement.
{"series": "Wet etching by H₃PO₄, with 3 further water molecules: B⁻–OSiH₃, with OH or F on the centre", "what_changes": "the number of F groups on the centre", "about": "These values are gathered from the members' own records, and the series may have further members that aren't given here. A pair of members is compared in the methods that have both. The methods disagree on it if two put it in opposite orders, each by more than any stated margin, and it's otherwise too close to tell if one is within that margin. Signs are counted likewise. A percentage is null where the mean size is within the margin. Agreement between methods doesn't show that they're right.", "quantities": [{"quantity": "the free-energy barrier at 25 °C, in kJ/mol, as the largest rise from the separate reactants, their complex or an intermediate", "methods_and_checks": ["Each cluster is a free molecule, whose name gives the bond that breaks after a dash, or as atoms 1 and 2 of its SMILES, and one step's rate isn't a film's etch rate. The functionals' values are def2-TZVPD single points by PySCF 2.15.1, in SMD water unless another continuum is named, on B3LYP-D4's structures, which a learned potential proposed, and with B3LYP-D4's vibrations. Any CCSD(T) is Psi4 1.11's DLPNO, with MP2's correction to the basis limit and ωB97M-V's solvation. The separate reactants are the cluster alone, and the etchant with its waters, each at 1 mol/L but for water, which is pure. Every method's barrier is along the path whose top is the lowest found by ωB97M-V, though it may start from a minimum beside that path, and every method's highest free energy is on that same path, which needn't be the lowest by the other methods. These calculations missed their check against measurements. ωB97M-V's barriers are 13 kJ/mol (17%) off on average for molecules in water, and order 49 of 53 clearly different pairs rightly, but its differences are about as far off as the measured ones are large. Against films' etch rates it's 27 kJ/mol (30%) off for Si, Ge and their compounds, and 44 (54%) too low for metals' oxides. It orders only 24 of 35 clear pairs of films rightly, and wrongly makes nitride faster than silica in dilute HF, and Ge slower than Si in H₂O₂."], "members": [{"member": "[B(OH)₃–OSiH₃]⁻", "note": "Dissociative.", "ωB97M-V": 35.8, "PBE0-D3(BJ)": 43.2, "r²SCAN-D4": 39.1, "LC-ωPBE-D3(BJ)": 38.6, "ωB97M-V in C-PCM": 39.5}, {"member": "[B(OH)₂F–OSiH₃]⁻", "note": "Dissociative.", "ωB97M-V": 32.5, "PBE0-D3(BJ)": 36.5, "r²SCAN-D4": 34.2, "LC-ωPBE-D3(BJ)": 39.4, "ωB97M-V in C-PCM": 35.0}, {"member": "[B(OH)F₂–OSiH₃]⁻", "note": "Dissociative. Its record lists a doubt.", "ωB97M-V": 60.5, "PBE0-D3(BJ)": 53.4, "r²SCAN-D4": 51.0, "LC-ωPBE-D3(BJ)": 66.4, "ωB97M-V in C-PCM": 57.6}], "agreement": {"margin": 4.0, "all methods": {"on_each_member's_sign": {"agree": 3, "disagree": 0}, "on_each_pair's_order": {"agree": 2, "disagree": 0, "too_close_to_tell": 1}}, "PBE0-D3(BJ) against ωB97M-V": {"on_each_member's_sign": {"agree": 3, "disagree": 0}, "on_each_pair's_order": {"agree": 2, "disagree": 0, "too_close_to_tell": 1}, "mean_difference": 1.43, "mean_absolute_difference_as_percent_of_the_mean_size": 14.4, "mean_absolute_difference_in_changes_between_members_as_percent_of_their_mean_size": 51.8}, "r²SCAN-D4 against ωB97M-V": {"on_each_member's_sign": {"agree": 3, "disagree": 0}, "on_each_pair's_order": {"agree": 2, "disagree": 0, "too_close_to_tell": 1}, "mean_difference": -1.5, "mean_absolute_difference_as_percent_of_the_mean_size": 11.3, "mean_absolute_difference_in_changes_between_members_as_percent_of_their_mean_size": 45.7}, "LC-ωPBE-D3(BJ) against ωB97M-V": {"on_each_member's_sign": {"agree": 3, "disagree": 0}, "on_each_pair's_order": {"agree": 2, "disagree": 0, "too_close_to_tell": 1}, "mean_difference": 5.2, "mean_absolute_difference_as_percent_of_the_mean_size": 12.1, "mean_absolute_difference_in_changes_between_members_as_percent_of_their_mean_size": 14.6}, "ωB97M-V in C-PCM against ωB97M-V": {"on_each_member's_sign": {"agree": 3, "disagree": 0}, "on_each_pair's_order": {"agree": 2, "disagree": 0, "too_close_to_tell": 1}, "mean_difference": 1.1, "mean_absolute_difference_as_percent_of_the_mean_size": 7.1, "mean_absolute_difference_in_changes_between_members_as_percent_of_their_mean_size": 23.6}}}, {"quantity": "the path's highest free energy above the separate reactants at 25 °C, in kJ/mol", "methods_and_checks": ["Each cluster is a free molecule, whose name gives the bond that breaks after a dash, or as atoms 1 and 2 of its SMILES, and one step's rate isn't a film's etch rate. The functionals' values are def2-TZVPD single points by PySCF 2.15.1, in SMD water unless another continuum is named, on B3LYP-D4's structures, which a learned potential proposed, and with B3LYP-D4's vibrations. Any CCSD(T) is Psi4 1.11's DLPNO, with MP2's correction to the basis limit and ωB97M-V's solvation. The separate reactants are the cluster alone, and the etchant with its waters, each at 1 mol/L but for water, which is pure. Every method's barrier is along the path whose top is the lowest found by ωB97M-V, though it may start from a minimum beside that path, and every method's highest free energy is on that same path, which needn't be the lowest by the other methods. These calculations missed their check against measurements. ωB97M-V's barriers are 13 kJ/mol (17%) off on average for molecules in water, and order 49 of 53 clearly different pairs rightly, but its differences are about as far off as the measured ones are large. Against films' etch rates it's 27 kJ/mol (30%) off for Si, Ge and their compounds, and 44 (54%) too low for metals' oxides. It orders only 24 of 35 clear pairs of films rightly, and wrongly makes nitride faster than silica in dilute HF, and Ge slower than Si in H₂O₂."], "members": [{"member": "[B(OH)₃–OSiH₃]⁻", "ωB97M-V": 4.9, "PBE0-D3(BJ)": -1.2, "r²SCAN-D4": -3.8, "LC-ωPBE-D3(BJ)": 8.3, "ωB97M-V in C-PCM": -11.4}, {"member": "[B(OH)₂F–OSiH₃]⁻", "ωB97M-V": 32.2, "PBE0-D3(BJ)": 26.9, "r²SCAN-D4": 22.7, "LC-ωPBE-D3(BJ)": 38.3, "ωB97M-V in C-PCM": 25.7}, {"member": "[B(OH)F₂–OSiH₃]⁻", "ωB97M-V": 60.5, "PBE0-D3(BJ)": 53.4, "r²SCAN-D4": 48.2, "LC-ωPBE-D3(BJ)": 66.4, "ωB97M-V in C-PCM": 57.6}], "agreement": {"margin": 4.0, "all methods": {"on_each_member's_sign": {"agree": 2, "disagree": 1}, "on_each_pair's_order": {"agree": 3, "disagree": 0}}, "PBE0-D3(BJ) against ωB97M-V": {"on_each_member's_sign": {"agree": 2, "disagree": 0, "too_close_to_tell": 1}, "on_each_pair's_order": {"agree": 3, "disagree": 0}, "mean_difference": -6.17, "mean_absolute_difference_as_percent_of_the_mean_size": 19.0, "mean_absolute_difference_in_changes_between_members_as_percent_of_their_mean_size": 3.2}, "r²SCAN-D4 against ωB97M-V": {"on_each_member's_sign": {"agree": 2, "disagree": 0, "too_close_to_tell": 1}, "on_each_pair's_order": {"agree": 3, "disagree": 0}, "mean_difference": -10.2, "mean_absolute_difference_as_percent_of_the_mean_size": 31.2, "mean_absolute_difference_in_changes_between_members_as_percent_of_their_mean_size": 6.5}, "LC-ωPBE-D3(BJ) against ωB97M-V": {"on_each_member's_sign": {"agree": 3, "disagree": 0}, "on_each_pair's_order": {"agree": 3, "disagree": 0}, "mean_difference": 5.13, "mean_absolute_difference_as_percent_of_the_mean_size": 15.8, "mean_absolute_difference_in_changes_between_members_as_percent_of_their_mean_size": 4.9}, "ωB97M-V in C-PCM against ωB97M-V": {"on_each_member's_sign": {"agree": 2, "disagree": 1}, "on_each_pair's_order": {"agree": 3, "disagree": 0}, "mean_difference": -8.57, "mean_absolute_difference_as_percent_of_the_mean_size": 26.3, "mean_absolute_difference_in_changes_between_members_as_percent_of_their_mean_size": 24.1}}}, {"quantity": "the free energy of the whole reaction with the neutral reagent, between separate molecules with no explicit water at 25 °C, in kJ/mol", "methods_and_checks": ["Each cluster is a free molecule, whose name gives the bond that breaks after a dash, or as atoms 1 and 2 of its SMILES, and one step's rate isn't a film's etch rate. The functionals' values are def2-TZVPD single points by PySCF 2.15.1, in SMD water unless another continuum is named, on B3LYP-D4's structures, which a learned potential proposed, and with B3LYP-D4's vibrations. Any CCSD(T) is Psi4 1.11's DLPNO, with MP2's correction to the basis limit and ωB97M-V's solvation. The separate reactants are the cluster alone, and the etchant with its waters, each at 1 mol/L but for water, which is pure.", "Against eight measured equilibria, ωB97M-V's net reactions are 28 kJ/mol (109%) too favourable for the four in which HF replaces a borate's OH, and 6 (47%) off on average for the rest."], "members": [{"member": "[B(OH)₃–OSiH₃]⁻", "ωB97M-V": -42.2, "PBE0-D3(BJ)": -45.6, "r²SCAN-D4": -44.1, "LC-ωPBE-D3(BJ)": -43.8, "CCSD(T)": -43.7, "ωB97M-V in C-PCM": -57.1}, {"member": "[B(OH)₂F–OSiH₃]⁻", "ωB97M-V": -32.7, "PBE0-D3(BJ)": -35.4, "r²SCAN-D4": -34.2, "LC-ωPBE-D3(BJ)": -33.0, "CCSD(T)": -34.9, "ωB97M-V in C-PCM": -45.8}, {"member": "[B(OH)F₂–OSiH₃]⁻", "ωB97M-V": -21.6, "PBE0-D3(BJ)": -24.5, "r²SCAN-D4": -23.2, "LC-ωPBE-D3(BJ)": -22.8, "CCSD(T)": -23.7, "ωB97M-V in C-PCM": -26.8}], "agreement": {"margin": 4.0, "all methods": {"on_each_member's_sign": {"agree": 3, "disagree": 0}, "on_each_pair's_order": {"agree": 3, "disagree": 0}}, "PBE0-D3(BJ) against ωB97M-V": {"on_each_member's_sign": {"agree": 3, "disagree": 0}, "on_each_pair's_order": {"agree": 3, "disagree": 0}, "mean_difference": -3.0, "mean_absolute_difference_as_percent_of_the_mean_size": 9.3, "mean_absolute_difference_in_changes_between_members_as_percent_of_their_mean_size": 3.4}, "r²SCAN-D4 against ωB97M-V": {"on_each_member's_sign": {"agree": 3, "disagree": 0}, "on_each_pair's_order": {"agree": 3, "disagree": 0}, "mean_difference": -1.67, "mean_absolute_difference_as_percent_of_the_mean_size": 5.2, "mean_absolute_difference_in_changes_between_members_as_percent_of_their_mean_size": 1.9}, "LC-ωPBE-D3(BJ) against ωB97M-V": {"on_each_member's_sign": {"agree": 3, "disagree": 0}, "on_each_pair's_order": {"agree": 3, "disagree": 0}, "mean_difference": -1.03, "mean_absolute_difference_as_percent_of_the_mean_size": 3.2, "mean_absolute_difference_in_changes_between_members_as_percent_of_their_mean_size": 6.3}, "CCSD(T) against ωB97M-V": {"on_each_member's_sign": {"agree": 3, "disagree": 0}, "on_each_pair's_order": {"agree": 3, "disagree": 0}, "mean_difference": -1.93, "mean_absolute_difference_as_percent_of_the_mean_size": 6.0, "mean_absolute_difference_in_changes_between_members_as_percent_of_their_mean_size": 3.4}, "ωB97M-V in C-PCM against ωB97M-V": {"on_each_member's_sign": {"agree": 3, "disagree": 0}, "on_each_pair's_order": {"agree": 3, "disagree": 0}, "mean_difference": -11.1, "mean_absolute_difference_as_percent_of_the_mean_size": 34.4, "mean_absolute_difference_in_changes_between_members_as_percent_of_their_mean_size": 47.1}}}]}